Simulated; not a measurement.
{"formula": "ScP", "space_group": "P6_3/mmc", "property": "orbital make-up of the electronic states", "method": {"name": "r²SCAN, with Löwdin's projections of the states", "program": "our DFT code", "known_error": "In our tests on 61 crystals, our DFT code and VASP agreed within 0.05 eV on a centre and 1 point on a share nine times in ten, but another choice of orbitals often changes a share by 10 to 60% of itself, and typically moves a centre by 0.1 eV, or by 0.3 for an early metal's d and 0.7 for a metal's p."}, "notes": ["Our DFT code projects the states on free atoms' orbitals, made orthogonal by Löwdin's method, and our own script averages over energy, so counts and shares are approximate.", "A shell's centre is the mean energy of the middle 80% of its filled states, over all its element's atoms, and its marks are the means around their 10% and 90% points. Its count includes its share of the bonds, so a formally empty shell has one too.", "Energies are from the Fermi level, and states are counted down to −17 eV. A shell may have gaps between its marks, so its centre is a mean and needn't be a level. Weight in a distant band can pull a mark far out, and the centre too.", "Densities of states are of both spins, and are converged to about 5%, except beside narrow peaks and in dips. Those at the Fermi level are averaged over about 0.1 eV, so beside a steep edge they take in its tail.", "The rest of the states lies in shells that aren't named, such as most elements' outer s, or in no orbital, as between the atoms. Most metals' empty p shells aren't projected on, so their neighbours' counts and shares take in part of that weight.", "The d shell of Sc is wide enough to take in part of the neighbours' states, so its weight in the filled states and at the Fermi level can be too high."], "structure": {"cell": {"a": 3.747, "c": 12.592}, "sites": [["Sc", "4f", "1/3", "2/3", 0.6215], ["P", "2a", 0, 0, 0], ["P", "2c", "1/3", "2/3", 0.25]], "relaxed_in": "r²SCAN", "starting_structure": "a calculated one from the Alexandria database"}, "values": {"filled_shells": {"Sc 3d": {"electrons_per_atom": 1.7, "centre_eV": null, "lower_mark_eV": null, "upper_mark_eV": -1.2}, "P 3p": {"electrons_per_atom": 4.1, "centre_eV": -2.57, "lower_mark_eV": -4.1, "upper_mark_eV": -1.3}}, "states_at_the_fermi_level_per_eV_per_atom": 0.11, "mean_states_per_eV_per_atom_in_ranges_from_the_fermi_level": {"−1.5 to 0 eV": 0.28, "−0.3 to 0 eV": 0.087, "0 to 0.3 eV": 0.13, "0 to 1.5 eV": 0.32}, "shares_at_the_fermi_level_percent": {"Sc 3d": 66, "P 3p": 29, "the rest": 5}, "states_at_the_fermi_level_per_eV_per_atom_of_its_element": {"Sc 3d": 0.14, "P 3p": 0.062}}, "ground_state": {"method": "r²SCAN", "program": "our DFT code", "energy_above_hull_meV_per_atom": 57, "magnetic_order": "none"}, "notes_on_the_results": {"notes": ["Part of Sc 3d lies far down, among the s bands, which pull its lower mark down to −7.6 eV, and can pull its centre too, which comes out at −2.64 eV, so neither is given as a value.", "Within 1.5 eV of the Fermi level the density of states, per eV and atom and averaged over about 0.1 eV, is highest (0.70) at the lower end of that range. Within 1.5 eV of the Fermi level it is lowest (0.082) at −0.25 eV.", "The remaining notes are on the crystal's structure and ground state.", "The crystal lies 57 meV per atom above another structure of this formula, a measured one (COD 2310238) in space group Fm-3m."]}, "run_times": {"this_property": ["Our DFT code, r²SCAN single point with density of states (8 atoms, 363 k-points, 2,400-point k-mesh for the density of states): 48 s on 4 vCPUs (Intel Xeon)."]}}